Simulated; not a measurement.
{"formula": "CrCoNiGa", "space_group": "F-43m", "property": "optical response and colour of a metal", "method": {"name": "r²SCAN", "program": "dft", "known_error": "In our tests on 21 metals, its reflectance near 633 nm missed the measured one by 4 percentage points in the median, but by 19 to 28 in copper, TiN and AuAl₂, and in an earlier test by 38 in VN."}, "notes": ["The spectrum is that of independent particles, without local fields or spin–orbit coupling. The free electrons' damping isn't calculated, but taken as 0.1 eV. The transitions between bands are smeared by 0.1 eV, and their lifetimes, which would smooth peaks and dips, are left out.", "A reflectance is a flat surface's at normal incidence, and the colour is that of its mirror reflection in daylight. They and ε are means over polarisations. The film is free-standing and has that mean ε, and the sunlight is AM1.5G. The sphere is far smaller than the wavelength, and a value for a range is a mean over photon energy. The dip is the lowest clear local minimum from 390 to 750 nm, and its place is only rough.", "These are the figures of the magnetic order that is given, and can change much with that order. The plasma energy and colour can be far off if the moments are false.", "The lowest plasmon is taken as the first energy at which ε₁ rises through zero with an ε₂ under 2, or under 5 if that zero is sharp. The strongest peak of energy loss can lie far higher. Over 8 eV ε₁ often grazes zero, so the plasmon can be many eV wide, and another zero could have counted. Its energy hasn't been tested against measurement.", "The remaining notes are on the crystal's structure and ground state.", "r²SCAN puts the magnetic metals Cr, Fe and Co too low in energy beside many of their compounds, so one that has been made can seem unstable, most of all where that element is among its competing phases.", "r²SCAN can give a metal moments that are too large, or that the real one lacks, and can choose the wrong order."], "values": {"unscreened_plasma_energy_of_free_electrons_eV": 2.37, "lowest_plasmon_eV": 15.93, "interband_onset_eV": null, "reflectance_percent": {"450 nm": 48, "550 nm": 60, "633 nm": 56, "650 nm": 55}, "permittivity_at_633_nm": {"ε1": 16, "ε2": 32}, "dip_in_reflectance": {"wavelength_nm": 410, "reflectance_percent": 42}, "interband_ε2": {"0.5 eV": 33, "0.75 eV": 21, "1 eV": 22, "1.25 eV": 25, "1.5 eV": 20, "2 eV": 33, "3 eV": 13, "5 eV": 8.3}, "colour_CIELAB": {"L*": 81, "a*": -5, "b*": 8, "C*": 9}, "sunlight_absorbed_by_an_opaque_piece_percent": 47, "daylight_through_a_10_nm_film_percent": 14, "absorption_of_a_small_sphere_in_water_um2_per_um3": {"400 to 700 nm": 12, "700 to 1350 nm": 3.5}, "mean_interband_ε2_from_800_to_2500_nm": 23}, "structure": {"cell": {"a": 5.733}, "sites": [["Cr", "4a", 0, 0, 0], ["Co", "4c", 0.25, 0.25, 0.25], ["Ni", "4d", 0.75, 0.75, 0.75], ["Ga", "4b", 0.5, 0.5, 0.5]], "relaxed_in": "r²SCAN", "starting_structure": "a calculated one from the Open Quantum Materials Database"}, "ground_state": {"method": "r²SCAN", "program": "dft", "energy_above_hull_meV_per_atom": 32, "magnetic_order": "ferromagnetic"}, "notes_on_the_results": {"notes": ["The mean ε₁ first rises through zero at 0.47 eV, but with an ε₂ of 40 that is too damped to count as a plasmon. The lowest zero that is sharp, or has little loss, is the plasmon at 15.93 eV.", "Up to 8 eV, the mean ε₂ of the transitions between bands has local peaks of 28 at 1.2 eV, 35 at 2.1 eV and 22 at 3.5 eV. It is already over 1 at 0.3 eV, the lowest energy that is looked at, so no onset is given. A clear window, in which it stays under 1 just above the plasmon, is looked for only where the plasmon lies under 5 eV.", "Between 0.5 and 5 eV, a small sphere of it in water absorbs with its most prominent peak at 2.76 eV, where its cross-section for each volume is 23 μm² per μm³ and ε is −1.3 + 12i. By 5 eV that cross-section has risen further, to 56. The sphere's plasmon needs ε₁ near −3.5 and a small ε₂."]}, "run_times": {"this_property": ["r²SCAN single point with independent-particle optics (4 atoms, 16×16×16 k-mesh, 66 bands, k·p interpolation between the k-points, spin-polarised): 84 s on 4 vCPUs (AMD EPYC)."]}}